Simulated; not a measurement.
{"formula": "C8H8Cd2N16", "space_group": "P2_1/c", "property": "refractive index and optical absorption", "method": {"name": "r²SCAN+rVV10 by independent particles, moved to HSE06's gap, without excitons, local fields, phonons or spin–orbit coupling", "program": "dft", "known_error": "In our tests on 54 crystals with direct gaps over 1.2 eV, it missed the refractive index measured below the gap by 3% on average, while Abbe numbers were about a quarter too high, and absorption near the edge was often only half the measured."}, "notes": ["Local fields, which are strong in a molecule or a molecular ion, would lower the index most along its bonds, and can halve the birefringence.", "The onsets share the error of HSE06's gap. In our tests on 150 semiconductors to which it gave 1 to 4 eV, HSE06 missed the measured gap by 0.3 eV on average, and was up to about 1 eV too narrow in ionic ones.", "The remaining notes are on the crystal's structure and ground state.", "The gap in r²SCAN+rVV10 is typically 20 to 30% too narrow, by our tests."], "values": {"refractive_index_at_long_wavelengths": 1.86, "electronic_permittivity": 3.47, "refractive_index_at_589_nm": 1.99, "refractive_index_at_589_nm_by_polarisation": {"at 3° from c": 1.73, "along b": 1.88, "nearly perpendicular to the bc plane": 2.32}, "birefringence_at_long_wavelengths": 0.371, "birefringence_at_589_nm": 0.59, "abbe_number": 5.4, "onset_of_direct_absorption_at_1_per_μm_eV": 2.75, "onset_above_band_gap_eV": 0.01, "onset_of_direct_absorption_at_10_per_μm_eV": 2.83, "direct_absorption_at_589_nm_per_μm": 0, "efficiency_of_an_ideal_solar_cell_0.5_μm_thick_by_direct_absorption_percent": 6.4}, "structure": {"cell": {"a": 8.612, "b": 8.535, "c": 13.141, "beta": 129.68}, "sites": [["Cd", "4e", 0.13, 0.189, 0.1336], ["C", "4e", 0.0156, 0.5858, 0.7425], ["C", "4e", 0.2155, 0.2204, 0.9209], ["C", "4e", 0.2314, 0.5938, 0.0961], ["C", "4e", 0.389, 0.7096, 0.6104], ["N", "4e", 0.0175, 0.5494, 0.6459], ["N", "4e", 0.0871, 0.018, 0.5529], ["N", "4e", 0.1257, 0.1933, 0.7927], ["N", "4e", 0.135, 0.1364, 0.9624], ["N", "4e", 0.2043, 0.73, 0.0333], ["N", "4e", 0.3655, 0.17, 0.4968], ["N", "4e", 0.4209, 0.5702, 0.2053], ["N", "4e", 0.4775, 0.1969, 0.2855], ["H", "4e", 0.1173, 0.5336, 0.8397], ["H", "4e", 0.4618, 0.162, 0.4777], ["H", "4e", 0.4376, 0.1771, 0.5948], ["H", "4e", 0.4292, 0.5974, 0.5955]], "relaxed_in": "r²SCAN+rVV10", "starting_structure": "a measured one from the Crystallography Open Database"}, "ground_state": {"method": "r²SCAN+rVV10", "program": "dft", "energy_above_hull_meV_per_atom": 162, "magnetic_order": "none"}, "notes_on_the_results": {"notes": ["Every transition is moved up by 0.89 eV, which makes the least direct gap 2.75 eV, as in HSE06. That is also its band gap, to within 0.02 eV.", "The transition across r²SCAN+rVV10's least direct gap, at Γ, is weak: its Kane energy 2|p|²/m is 0.04 eV, as a mean over polarisations. The first transition at that point whose mean Kane energy is 1 eV or more lies 0.43 eV higher. But absorption is strong just above that gap, so the transition across the least direct gap doesn't describe the edge.", "Some polarisation reaches 1 per μm at 2.75 eV, and at 3.47 eV all of them do, a spread of 0.72 eV. The first polarisation lies nearly perpendicular to the bc plane and the last at 22° from c, 65° apart. In between, the strongest absorption falls back to 0.01 per μm, at 3.09 eV.", "Up to 10 eV, the mean ε₂, smoothed by 0.1 eV, has 6 peaks, of which the lowest in energy and the most prominent are 1.0 at 2.9 eV, 8.9 at 3.3 eV, 2.1 at 6.2 eV and 3.5 at 7.9 eV.", "Sunlight (AM1.5G) offers 3.6 mA/cm² above the band gap of 2.74 eV, of which a film 500 nm thick on a mirror, with no reflection at its front, absorbs 2.9. With only the radiative loss of a perfect absorber with that gap, a film's efficiency would be 6.4%."]}, "run_times": {"this_property": ["HSE06 single point with band energies (68 atoms, 18 k-points, bands at 6 k-points): 49 s on 32 vCPUs (AMD EPYC).", "r²SCAN+rVV10 single point with independent-particle optics (68 atoms, 36 k-points, 18-point k-mesh for the optics, 333 bands, k·p interpolation between the k-points): 53 s on 16 vCPUs (AMD EPYC).", "r²SCAN+rVV10 single point with independent-particle optics (68 atoms, 36 k-points, 1 k-point for the optics, 90 empty bands): 44 s on 16 vCPUs (AMD EPYC).", "Together these used 52 vCPU-minutes."]}}